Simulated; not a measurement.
{"formula": "Mg15Sb", "space_group": "P-6m2", "property": "relaxed structure and formation energy", "method": {"name": "r²SCAN", "program": "dft", "known_error": "On alloys and other crystals with few anions or none in our tests, it missed measured formation enthalpies by 0.05 eV per atom and volumes by 1.5% on average. Its competing phases and elements may have used any of our builds. Put on one zero, their energies agreed within 0.13 meV per atom in nine of ten, but about one magnetic run in fifty ended in another state."}, "notes": ["A learned potential took the relaxation's first steps, and DFT finished it. No distortion of lower symmetry was looked for, except any that an order of spins or orbitals brings, so the crystal may be unstable against one.", "The values with spin–orbit coupling rest on a further run, with no atom moved. All the others leave it out.", "The hull is built from a list of measured and predicted phases of these elements, in the same method. Most of those were relaxed by a learned potential and then loosely by DFT, which in a few left the potential's cell as it was.", "The states at the Fermi level are averaged over about 0.1 eV.", "A label such as Mg1 counts that element's sites, in the structure's order.", "The formation energy is relative to hcp Mg and rhombohedral Sb.", "Our list of phases has no other structure of this formula, so none was compared.", "The relaxed crystal is itself among the listed phases, one from the Materials Project."], "values": {"formation_energy_eV_per_atom": -0.031, "energy_above_hull_meV_per_atom": 49, "cohesive_energy_eV_per_atom": 1.79, "band_gap_eV": 0.0, "states_at_fermi_level_per_eV_per_atom": 0.35, "unenhanced_sommerfeld_coefficient_mJ_per_K2_per_mol_of_atoms": 0.83, "density_g_per_cm3": 2.23, "volume_Å3_per_atom": 22.61, "magnetic_order": "none", "formation_energy_with_spin_orbit_eV_per_atom": -0.031, "band_gap_with_spin_orbit_eV": 0.0, "states_at_fermi_level_with_spin_orbit_per_eV_per_atom": 0.35, "dimensions_of_bonding": 3, "is_polar": false, "nearest_neighbours_Å": {"Mg–Mg": 3.15, "Mg–Sb": 3.18}, "neighbours": {"Mg1": "12 Mg at 3.18 Å [anticuboctahedron]", "Mg2": "12 Mg (6 at 3.17 and 6 at 3.18 Å) [anticuboctahedron]", "Mg3": "12 Mg at 3.16 to 3.19 Å [anticuboctahedron]", "Mg4": "10 Mg (2 at 3.15, 6 at 3.17 and 2 at 3.21 Å) and 2 Sb at 3.18 Å [anticuboctahedron]", "Mg5": "11 Mg at 3.16 to 3.20 Å and 1 Sb at 3.18 Å [anticuboctahedron]", "Sb": "12 Mg at 3.18 Å [anticuboctahedron]"}, "lowest_mixture_of_other_formulas": [{"formula": "Mg", "share_of_atoms": 0.844}, {"formula": "Mg3Sb2", "space_group": "Ia-3", "share_of_atoms": 0.156, "formation_energy_eV_per_atom": -0.517, "structure_is_from": "the Materials Project"}], "energy_above_that_mixture_meV_per_atom": 49}, "structure": {"cell": {"a": 6.356, "c": 10.341}, "sites": [["Mg", "1a", 0, 0, 0], ["Mg", "2h", "1/3", "2/3", 0.249], ["Mg", "3j", 0.5007, 0.4993, 0], ["Mg", "3k", 0.4985, 0.5015, 0.5], ["Mg", "6n", 0.8322, 0.1678, 0.2501], ["Sb", "1b", 0, 0, 0.5]], "relaxed_in": "r²SCAN", "before_relaxation": {"source": "a calculated one from the Materials Project", "space_group": "P-6m2", "cell": {"a": 6.355, "c": 10.289}, "sites": [["Mg", "1a", 0, 0, 0], ["Mg", "2h", "1/3", "2/3", 0.2496], ["Mg", "3j", 0.5004, 0.4996, 0], ["Mg", "3k", 0.4996, 0.5004, 0.5], ["Mg", "6n", 0.8326, 0.1674, 0.2497], ["Sb", "1b", 0, 0, 0.5]]}}, "notes_on_the_results": {"notes": ["The Mg₃Sb₂ in the mixture lies 21 meV per atom below its usual form, which is in space group P-3m1 (COD 1539534).", "No moments survive from a start with parallel spins."]}, "run_times": {"relaxation_and_ground_state": ["The learned potential PET-MAD, first guess at the structure, which DFT may not use (16 atoms): 17 s on 4 vCPUs (AMD EPYC).", "r²SCAN single point, 3 runs (16 atoms): from 16 s (144 k-points, light settings) to 48 s (144 k-points, spin-polarised, light settings) on 4 vCPUs (Intel Xeon), summing to 1.8 min.", "r²SCAN single point (16 atoms, 847 k-points): 28 s on 16 vCPUs (Intel Xeon).", "r²SCAN relaxation, 2 runs (16 atoms, 4 steps): 21 s (144 k-points) and 25 s (847 k-points) on 16 vCPUs (Intel Xeon).", "r²SCAN single point with band energies (16 atoms, 144 k-points, bands at 88 k-points): 16 s on 16 vCPUs (Intel Xeon).", "r²SCAN single point with density of states (16 atoms, 75 k-points, 600-point k-mesh for the density of states): 24 s on 16 vCPUs (Intel Xeon).", "r²SCAN+SOC single point with density of states (16 atoms, 75 k-points, 600-point k-mesh for the density of states): 36 s on 16 vCPUs (Intel Xeon).", "Together these used 48 vCPU-minutes."]}}